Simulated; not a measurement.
{"formula": "Ca2Pt4Zn3", "space_group": "Cmce", "property": "plasma frequency and Fermi velocity", "method": {"name": "r²SCAN", "program": "The DFT code and BoltzTraP2 26.3.1", "known_error": "In our tests on 28 metals, its plasma frequencies missed the measured ones by 13% in the median and were mostly too high, most of all in the magnets Fe and FeSn, at 1.7 and 2.6 times the measured."}, "notes": ["BoltzTraP2 interpolated the bands from 1994 irreducible k-points. The sums over the Fermi surface are at 300 K, without spin–orbit coupling. The plasma frequency is Drude's, unscreened. All electrons are taken to have one mean free path λ, which isn't calculated. Correlations that make electrons heavier are left out."], "structure": {"cell": {"a": 5.581, "b": 15.348, "c": 7.394}, "sites": [["Ca", "8f", 0, 0.1031, 0.4063], ["Pt", "8e", 0.25, 0.4323, 0.25], ["Pt", "8f", 0, 0.1737, 0.0181], ["Zn", "4a", 0, 0, 0], ["Zn", "8e", 0.25, 0.2638, 0.25]], "relaxed_in": "r²SCAN", "starting_structure": "a calculated one from the Alexandria database"}, "values": {"plasma_frequency_eV": 3.43, "rms_fermi_velocity_1e5_m_per_s": 4.94, "resistivity_times_mean_free_path_1e-16_ohm_m2": 22.3, "lowest_plasma_frequency_eV": 3.11, "highest_plasma_frequency_eV": 3.64, "resistivity_times_mean_free_path_along_best_axis_1e-16_ohm_m2": 20.0, "resistivity_times_mean_free_path_along_worst_axis_1e-16_ohm_m2": 26.5}, "ground_state": {"method": "r²SCAN", "program": "dft", "energy_above_hull_meV_per_atom": 33, "magnetic_order": "none"}, "notes_on_the_results": {"notes": ["The plasma frequency is 3.64 eV along c, 3.54 along b and 3.11 along a, with a root mean square of 3.43. On their own k-mesh, these sums have 0.33 states per eV and atom at the Fermi level.", "The resistivity times λ is 20.0 × 10⁻¹⁶ Ω m² along c, 21.4 along b and 26.5 along a, with a harmonic mean of 22.3."]}, "run_times": {"this_property": ["r²SCAN single point with band energies, 11 runs (18 atoms, 160 k-points): from 17 s (bands at 50 k-points) to 67 s (bands at 664 k-points) on 16 vCPUs, summing to 8.0 min.", "BoltzTraP2, band interpolation and Boltzmann transport, 5 runs (18 atoms): from 3 s (7 bands, 50 irreducible k-points) to 24 s (8 bands, 1,994 irreducible k-points) on 4 vCPUs (AMD EPYC), summing to 42 s.", "Together these used 2.2 vCPU-hours."]}}